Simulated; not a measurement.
{"formula": "Rh2PdSn", "space_group": "P4/mmm", "property": "relaxed structure and formation energy", "method": {"name": "r²SCAN", "program": "dft", "known_error": "On alloys and other crystals with few anions or none in our tests, it missed measured formation enthalpies by 0.05 eV per atom and volumes by 1.5% on average. Its competing phases and elements may have used any of our builds. Put on one zero, their energies agreed within 0.13 meV per atom in nine of ten, but about one magnetic run in fifty ended in another state."}, "notes": ["A learned potential took the relaxation's first steps, and DFT finished it. No distortion of lower symmetry was looked for, except any that an order of spins or orbitals brings, so the crystal may be unstable against one.", "The values with spin–orbit coupling rest on a further run, with no atom moved. All the others leave it out.", "The hull is built from a list of measured and predicted phases of these elements, in the same method. Most of those were relaxed by a learned potential and then loosely by DFT, which in a few left the potential's cell as it was.", "In our tests the cohesive energies of 22 transition metals missed by 0.4 eV per atom on average, and a compound carries its elements' errors in proportion.", "The states at the Fermi level are averaged over about 0.1 eV.", "The formation energy is relative to fcc Rh, fcc Pd (ferromagnetic in r²SCAN, unlike the real metal; the moments lower that metal by about 10 meV per Pd atom) and grey Sn.", "Our list of phases has no other structure of this formula, so none was compared.", "r²SCAN puts grey tin, the reference for Sn, about 0.1 eV per atom too far below white tin, the metal (against the real difference in Mehl et al., arXiv:2010.07168). So a metal's formation energy can be about 0.1 eV too high for each Sn atom, as our fit to measured intermetallics also finds, with a wide scatter. That changes its energy above the hull only where elemental Sn is a competing phase."], "structure": {"cell": {"a": 4.039, "c": 3.773}, "sites": [["Rh", "2e", 0, 0.5, 0.5], ["Pd", "1a", 0, 0, 0], ["Sn", "1c", 0.5, 0.5, 0]], "relaxed_in": "r²SCAN", "before_relaxation": {"source": "a calculated one from the Alexandria database", "space_group": "P4/mmm", "cell": {"a": 4.069, "c": 3.821}, "sites": [["Rh", "2e", 0, 0.5, 0.5], ["Pd", "1a", 0, 0, 0], ["Sn", "1c", 0.5, 0.5, 0]]}}, "values": {"formation_energy_eV_per_atom": -0.281, "energy_above_hull_meV_per_atom": 78, "cohesive_energy_eV_per_atom": 4.84, "band_gap_eV": 0.0, "states_at_fermi_level_per_eV_per_atom": 0.87, "unenhanced_sommerfeld_coefficient_mJ_per_K2_per_mol_of_atoms": 2.05, "density_g_per_cm3": 11.63, "volume_Å3_per_atom": 15.38, "magnetic_order": "none", "formation_energy_with_spin_orbit_eV_per_atom": -0.277, "band_gap_with_spin_orbit_eV": 0.0, "states_at_fermi_level_with_spin_orbit_per_eV_per_atom": 0.89, "dimensions_of_bonding": 3, "is_polar": false, "nearest_neighbours_Å": {"Rh–Pd": 2.76, "Rh–Sn": 2.76}, "neighbours": {"Rh": "4 Pd at 2.76 Å, 4 Sn at 2.76 Å and 4 Rh at 2.86 Å [cuboctahedron]", "Pd": "8 Rh at 2.76 Å and 4 Sn at 2.86 Å [cuboctahedron]", "Sn": "8 Rh at 2.76 Å and 4 Pd at 2.86 Å [cuboctahedron]"}, "shortest_distances_of_other_pairs_Å": {"Pd–Pd": 3.77, "Sn–Sn": 3.77}, "lowest_mixture_of_other_formulas": [{"formula": "Rh3Sn", "space_group": "I4/mmm", "share_of_atoms": 0.667, "formation_energy_eV_per_atom": -0.289, "structure_is_from": "our own calculations"}, {"formula": "Pd3Sn", "space_group": "Pm-3m", "share_of_atoms": 0.333, "formation_energy_eV_per_atom": -0.5, "structure_is_from": "the Materials Project"}], "energy_above_that_mixture_meV_per_atom": 78}, "notes_on_the_results": {"notes": ["No lower state came from starting with parallel or opposed spins."]}, "run_times": {"relaxation_and_ground_state": ["The learned potential PET-MAD, first guess at the structure, which DFT may not use (4 atoms): 17 s on 4 vCPUs (AMD EPYC).", "r²SCAN single point, 17 runs: from 8 s (4 atoms, 500 k-points, light settings) to 31 s (8 atoms, 250 k-points, spin-polarised, light settings) on 4 vCPUs (Intel Xeon), summing to 5.0 min.", "r²SCAN relaxation (4 atoms, 588 k-points, 6 steps): 19 s on 4 vCPUs (Intel Xeon).", "r²SCAN relaxation (4 atoms, 3,528 k-points, 5 steps): 13 s on 16 vCPUs (Intel Xeon).", "r²SCAN single point with band energies (4 atoms, 686 k-points, bands at 295 k-points): 16 s on 4 vCPUs (Intel Xeon).", "r²SCAN single point with density of states (4 atoms, 2,304 k-points): 26 s on 4 vCPUs (Intel Xeon).", "r²SCAN+SOC single point with density of states (4 atoms, 2,304 k-points): 16 s on 16 vCPUs (Intel Xeon).", "Together these used 33 vCPU-minutes."]}}